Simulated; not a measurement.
{"formula": "C18H46Cl2N2O2Si2", "space_group": "P-1", "property": "band gap", "method": {"name": "HSE06, without phonons or spin–orbit coupling, but for the values that name the coupling", "program": "dft", "known_error": "In our tests on crystals of molecules or rare-gas atoms, HSE06's gap was 2 to 4.6 eV narrower than our G₀W₀'s and 3.8 narrower than one measured band gap, though 0.3 above one edge of absorption."}, "notes": ["Coordinates of k are in the reciprocal axes of the conventional cell."], "structure": {"cell": {"a": 6.131, "b": 6.203, "c": 18.475, "alpha": 88.86, "beta": 88.02, "gamma": 62.12}, "sites": [["N", "2i", 0.1785, 0.2468, 0.4347], ["H", "2i", 0.0141, 0.7487, 0.6571], ["H", "2i", 0.0299, 0.2196, 0.6913], ["H", "2i", 0.0344, 0.3885, 0.7666], ["H", "2i", 0.0733, 0.6202, 0.4372], ["H", "2i", 0.0774, 0.9207, 0.8881], ["H", "2i", 0.0817, 0.6261, 0.0888], ["H", "2i", 0.1215, 0.0969, 0.0432], ["H", "2i", 0.1306, 0.1926, 0.1321], ["H", "2i", 0.1415, 0.1215, 0.4632], ["H", "2i", 0.1598, 0.0688, 0.772], ["H", "2i", 0.1756, 0.4547, 0.5622], ["H", "2i", 0.2185, 0.3448, 0.3283], ["H", "2i", 0.27, 0.646, 0.0174], ["H", "2i", 0.275, 0.6145, 0.7814], ["H", "2i", 0.3138, 0.8245, 0.3622], ["H", "2i", 0.2896, 0.4096, 0.8939], ["H", "2i", 0.3598, 0.2089, 0.4469], ["H", "2i", 0.4026, 0.4248, 0.086], ["H", "2i", 0.4, 0.097, 0.8744], ["H", "2i", 0.4319, 0.1886, 0.9619], ["H", "2i", 0.4344, 0.6052, 0.6993], ["H", "2i", 0.4561, 0.0804, 0.6515], ["H", "2i", 0.4999, 0.7177, 0.7777], ["Si", "2i", 0.2987, 0.7326, 0.2182], ["C", "2i", -0.0055, 0.503, 0.541], ["C", "2i", 0.0085, 0.2336, 0.7504], ["C", "2i", 0.1088, 0.0564, 0.1008], ["C", "2i", 0.1726, 0.2137, 0.3557], ["C", "2i", 0.2628, 0.6128, 0.0756], ["C", "2i", 0.3079, 0.7971, 0.1183], ["C", "2i", 0.3581, 0.957, 0.3335], ["C", "2i", 0.4387, 0.226, 0.9038], ["C", "2i", 0.4549, 0.5784, 0.7579], ["O", "2i", 0.3493, 0.9432, 0.2575], ["Cl", "2i", 0.294, 0.8378, 0.5522]], "relaxed_in": "r²SCAN+rVV10", "starting_structure": "a measured one from the Crystallography Open Database"}, "values": {"band_gap_eV": 6.58, "gap_type": "indirect", "valence_top_at": "zone-boundary point k = (0, 0.5, 0.5)", "conduction_bottom_at": "zone-boundary point k = (0, 0, 0.5)", "least_direct_gap_eV": 6.68, "least_direct_gap_at": "Γ", "band_gap_with_spin_orbit_eV": 6.57}, "ground_state": {"method": "r²SCAN+rVV10", "program": "dft", "energy_above_hull_meV_per_atom": 122, "band_gap_eV": 5.64, "magnetic_order": "none"}, "notes_on_the_results": {"notes": ["The gap with spin–orbit coupling is HSE06's, less the 0.01 eV that the coupling takes from the gap in r²SCAN on this structure.", "The remaining notes are on the crystal's structure and ground state.", "Its volume ends 6% smaller than in the measured structure from which it began. The calculation leaves out thermal and zero-point expansion."]}, "run_times": {"this_property": ["HSE06 single point with band energies (72 atoms, 9 k-points, bands at 7 k-points): 38 s on 16 vCPUs (Intel Xeon).", "r²SCAN single point, 2 runs (72 atoms): 16 s (16 k-points) and 18 s (60 k-points) on 16 vCPUs.", "r²SCAN single point with band energies, 2 runs (72 atoms, 16 k-points): 14 s (bands at 74 k-points) and 28 s (bands at 14 k-points) on 16 vCPUs.", "r²SCAN+SOC single point with band energies (72 atoms, 16 k-points, with a search for the band edges over many further k-points): 43 s on 16 vCPUs (Intel Xeon).", "Together these used 42 vCPU-minutes.", "Of these, the runs added for a study of the band edges with spin–orbit coupling (methods run: r²SCAN, r²SCAN+SOC) used 32 vCPU-minutes.", "A calculation may also rest on runs that weren't added for it."]}}